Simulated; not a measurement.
{"series": "A free film of a compound in the phase antipolar orthorhombic (Pbca) with (001) faces, 6 layers of cations thick, at its crystal's own lattice, bare, doped with 1 × (2 N for O and 1 O vacancy) in the cell", "what_changes": "the compound", "about": "These values are gathered from the members' own records, and the series may have further members that aren't given here. A pair of members is compared in the methods that have both. The methods disagree on it if two put it in opposite orders, each by more than any stated margin, and it's otherwise too close to tell if one is within that margin. Signs are counted likewise. A percentage is null where the mean size is within the margin. Agreement between methods doesn't show that they're right.", "quantities": [{"quantity": "the segregation energy from the middle to the top layer, in eV for each atom of the first-named dopant", "methods_and_checks": ["Single points, in VASP unless another code is named, on r²SCAN+rVV10 structures that the learned potential PET-MAD searched, at 0 K with static nuclei. One-shot HSE06 is HSE06's energy and levels on r²SCAN+rVV10's orbitals, without self-consistency. Each member is in the lowest form that was found to keep its phase and its dopants' depth, and their sites in those needn't be alike. r²SCAN+rVV10's segregation energies, against 4 estimated from annealed surfaces (Y in ZrO2 and Al2O3, Ca in MgO and Mg in Al2O3): 143% off on average (our mark is 50%), and 3 are too large in size; 4 of 4 have the right sign. This missed our marks. Their trends across dopants, and the solution energies, are unchecked. A search with twice the effort, from another seed, found a lower form, by over 0.05 eV a cell, in 3 of 35 of the dopants' depths that keep their phase. The largest gain was 1.05 eV a cell, or 70% of their mean solution energy."], "members": [{"member": "HfO2", "note": "Its record lists doubts. With the dopants in the second layer, the O vacancy has ended at or partly at the top face, so the values there include its own segregation. With the dopants in the middle, the bonds of a face's layer change by 0.45 Å, though the film passes our mark, so the values that count from it include that rearrangement. Both faces are grooved, as each outer plane has only half of its cations, in ridges. The layers here are equal groups of cations in order of height, so the top one is the ridge and half of the plane under it, and the second has the rest of that plane and half of the next. The middle has that one's other half, so a dopant there can lie as near a face as one in the second layer. Depths count from halfway up the ridge.", "r²SCAN+rVV10": -1.126, "r²SCAN": -1.098, "PBEsol": -1.07, "LDA": -1.115, "one-shot HSE06": -1.085}, {"member": "ZrO2", "note": "Its record lists doubts. With the dopants in the second layer, the O vacancy has ended at or partly at the top face, so the values there include its own segregation. With the dopants in the middle, the bonds of a face's layer change by 0.33 Å, though the film passes our mark, so the values that count from it include that rearrangement. Both faces are grooved, as each outer plane has only half of its cations, in ridges. The layers here are equal groups of cations in order of height, so the top one is the ridge and half of the plane under it, and the second has the rest of that plane and half of the next. The middle has that one's other half, so a dopant there can lie as near a face as one in the second layer. Depths count from halfway up the ridge.", "r²SCAN+rVV10": -1.002, "r²SCAN": -0.952, "PBEsol": -0.886, "LDA": -0.943, "one-shot HSE06": -0.931}, {"member": "Hf0.5Zr0.5O2", "note": "Its record lists doubts. With the dopants in the second layer, the O vacancy has ended at or partly at the top face, so the values there include its own segregation. With the dopants in the middle, the bonds of a face's layer change by 0.45 Å, though the film passes our mark, so the values that count from it include that rearrangement. Both faces are grooved, as each outer plane has only half of its cations, in ridges. The layers here are equal groups of cations in order of height, so the top one is the ridge and half of the plane under it, and the second has the rest of that plane and half of the next. The middle has that one's other half, so a dopant there can lie as near a face as one in the second layer. Depths count from halfway up the ridge.", "r²SCAN+rVV10": -1.03, "r²SCAN": -1.005, "PBEsol": -0.982, "LDA": -1.022, "one-shot HSE06": -1.004}], "agreement": {"margin": 0.03, "all methods": {"on_each_member's_sign": {"agree": 3, "disagree": 0}, "on_each_pair's_order": {"agree": 2, "disagree": 0, "too_close_to_tell": 1}}, "r²SCAN against r²SCAN+rVV10": {"on_each_member's_sign": {"agree": 3, "disagree": 0}, "on_each_pair's_order": {"agree": 2, "disagree": 0, "too_close_to_tell": 1}, "mean_difference": 0.0343, "mean_absolute_difference_as_percent_of_the_mean_size": 3.3, "mean_absolute_difference_in_changes_between_members_as_percent_of_their_mean_size": 20.2}, "PBEsol against r²SCAN+rVV10": {"on_each_member's_sign": {"agree": 3, "disagree": 0}, "on_each_pair's_order": {"agree": 2, "disagree": 0, "too_close_to_tell": 1}, "mean_difference": 0.0733, "mean_absolute_difference_as_percent_of_the_mean_size": 7.0, "mean_absolute_difference_in_changes_between_members_as_percent_of_their_mean_size": 54.8}, "LDA against r²SCAN+rVV10": {"on_each_member's_sign": {"agree": 3, "disagree": 0}, "on_each_pair's_order": {"agree": 2, "disagree": 0, "too_close_to_tell": 1}, "mean_difference": 0.026, "mean_absolute_difference_as_percent_of_the_mean_size": 2.5, "mean_absolute_difference_in_changes_between_members_as_percent_of_their_mean_size": 41.1}, "one-shot HSE06 against r²SCAN+rVV10": {"on_each_member's_sign": {"agree": 3, "disagree": 0}, "on_each_pair's_order": {"agree": 2, "disagree": 0, "too_close_to_tell": 1}, "mean_difference": 0.046, "mean_absolute_difference_as_percent_of_the_mean_size": 4.4, "mean_absolute_difference_in_changes_between_members_as_percent_of_their_mean_size": 36.3}}}, {"quantity": "the segregation energy from the middle to the second layer, in eV for each atom of the first-named dopant", "methods_and_checks": ["Single points, in VASP unless another code is named, on r²SCAN+rVV10 structures that the learned potential PET-MAD searched, at 0 K with static nuclei. One-shot HSE06 is HSE06's energy and levels on r²SCAN+rVV10's orbitals, without self-consistency. Each member is in the lowest form that was found to keep its phase and its dopants' depth, and their sites in those needn't be alike. r²SCAN+rVV10's segregation energies, against 4 estimated from annealed surfaces (Y in ZrO2 and Al2O3, Ca in MgO and Mg in Al2O3): 143% off on average (our mark is 50%), and 3 are too large in size; 4 of 4 have the right sign. This missed our marks. Their trends across dopants, and the solution energies, are unchecked. A search with twice the effort, from another seed, found a lower form, by over 0.05 eV a cell, in 3 of 35 of the dopants' depths that keep their phase. The largest gain was 1.05 eV a cell, or 70% of their mean solution energy."], "members": [{"member": "HfO2", "note": "Its record lists doubts. With the dopants in the second layer, the O vacancy has ended at or partly at the top face, so the values there include its own segregation. With the dopants in the middle, the bonds of a face's layer change by 0.45 Å, though the film passes our mark, so the values that count from it include that rearrangement. Both faces are grooved, as each outer plane has only half of its cations, in ridges. The layers here are equal groups of cations in order of height, so the top one is the ridge and half of the plane under it, and the second has the rest of that plane and half of the next. The middle has that one's other half, so a dopant there can lie as near a face as one in the second layer. Depths count from halfway up the ridge.", "r²SCAN+rVV10": -0.57, "r²SCAN": -0.58, "PBEsol": -0.563, "LDA": -0.551, "one-shot HSE06": -0.601}, {"member": "ZrO2", "note": "Its record lists doubts. With the dopants in the second layer, the O vacancy has ended at or partly at the top face, so the values there include its own segregation. With the dopants in the middle, the bonds of a face's layer change by 0.33 Å, though the film passes our mark, so the values that count from it include that rearrangement. Both faces are grooved, as each outer plane has only half of its cations, in ridges. The layers here are equal groups of cations in order of height, so the top one is the ridge and half of the plane under it, and the second has the rest of that plane and half of the next. The middle has that one's other half, so a dopant there can lie as near a face as one in the second layer. Depths count from halfway up the ridge.", "r²SCAN+rVV10": -0.534, "r²SCAN": -0.523, "PBEsol": -0.49, "LDA": -0.493, "one-shot HSE06": -0.547}, {"member": "Hf0.5Zr0.5O2", "note": "Its record lists doubts. With the dopants in the second layer, the O vacancy has ended at or partly at the top face, so the values there include its own segregation. With the dopants in the middle, the bonds of a face's layer change by 0.45 Å, though the film passes our mark, so the values that count from it include that rearrangement. Both faces are grooved, as each outer plane has only half of its cations, in ridges. The layers here are equal groups of cations in order of height, so the top one is the ridge and half of the plane under it, and the second has the rest of that plane and half of the next. The middle has that one's other half, so a dopant there can lie as near a face as one in the second layer. Depths count from halfway up the ridge.", "r²SCAN+rVV10": -0.533, "r²SCAN": -0.549, "PBEsol": -0.547, "LDA": -0.536, "one-shot HSE06": -0.589}], "agreement": {"margin": 0.03, "all methods": {"on_each_member's_sign": {"agree": 3, "disagree": 0}, "on_each_pair's_order": {"agree": 1, "disagree": 0, "too_close_to_tell": 2}}, "r²SCAN against r²SCAN+rVV10": {"on_each_member's_sign": {"agree": 3, "disagree": 0}, "on_each_pair's_order": {"agree": 2, "disagree": 0, "too_close_to_tell": 1}, "mean_difference": -0.005, "mean_absolute_difference_as_percent_of_the_mean_size": 2.3, "mean_absolute_difference_in_changes_between_members_as_percent_of_their_mean_size": null}, "PBEsol against r²SCAN+rVV10": {"on_each_member's_sign": {"agree": 3, "disagree": 0}, "on_each_pair's_order": {"agree": 1, "disagree": 0, "too_close_to_tell": 2}, "mean_difference": 0.0123, "mean_absolute_difference_as_percent_of_the_mean_size": 4.0, "mean_absolute_difference_in_changes_between_members_as_percent_of_their_mean_size": null}, "LDA against r²SCAN+rVV10": {"on_each_member's_sign": {"agree": 3, "disagree": 0}, "on_each_pair's_order": {"agree": 1, "disagree": 0, "too_close_to_tell": 2}, "mean_difference": 0.019, "mean_absolute_difference_as_percent_of_the_mean_size": 3.8, "mean_absolute_difference_in_changes_between_members_as_percent_of_their_mean_size": null}, "one-shot HSE06 against r²SCAN+rVV10": {"on_each_member's_sign": {"agree": 3, "disagree": 0}, "on_each_pair's_order": {"agree": 1, "disagree": 0, "too_close_to_tell": 2}, "mean_difference": -0.0333, "mean_absolute_difference_as_percent_of_the_mean_size": 6.1, "mean_absolute_difference_in_changes_between_members_as_percent_of_their_mean_size": null}}}, {"quantity": "the segregation energy from the second to the top layer, in eV for each atom of the first-named dopant", "methods_and_checks": ["Single points, in VASP unless another code is named, on r²SCAN+rVV10 structures that the learned potential PET-MAD searched, at 0 K with static nuclei. One-shot HSE06 is HSE06's energy and levels on r²SCAN+rVV10's orbitals, without self-consistency. Each member is in the lowest form that was found to keep its phase and its dopants' depth, and their sites in those needn't be alike. r²SCAN+rVV10's segregation energies, against 4 estimated from annealed surfaces (Y in ZrO2 and Al2O3, Ca in MgO and Mg in Al2O3): 143% off on average (our mark is 50%), and 3 are too large in size; 4 of 4 have the right sign. This missed our marks. Their trends across dopants, and the solution energies, are unchecked. A search with twice the effort, from another seed, found a lower form, by over 0.05 eV a cell, in 3 of 35 of the dopants' depths that keep their phase. The largest gain was 1.05 eV a cell, or 70% of their mean solution energy."], "members": [{"member": "HfO2", "note": "Its record lists doubts. With the dopants in the second layer, the O vacancy has ended at or partly at the top face, so the values there include its own segregation. With the dopants in the middle, the bonds of a face's layer change by 0.45 Å, though the film passes our mark, so the values that count from it include that rearrangement. Both faces are grooved, as each outer plane has only half of its cations, in ridges. The layers here are equal groups of cations in order of height, so the top one is the ridge and half of the plane under it, and the second has the rest of that plane and half of the next. The middle has that one's other half, so a dopant there can lie as near a face as one in the second layer. Depths count from halfway up the ridge.", "r²SCAN+rVV10": -0.555, "r²SCAN": -0.518, "PBEsol": -0.506, "LDA": -0.563, "one-shot HSE06": -0.484}, {"member": "ZrO2", "note": "Its record lists doubts. With the dopants in the second layer, the O vacancy has ended at or partly at the top face, so the values there include its own segregation. With the dopants in the middle, the bonds of a face's layer change by 0.33 Å, though the film passes our mark, so the values that count from it include that rearrangement. Both faces are grooved, as each outer plane has only half of its cations, in ridges. The layers here are equal groups of cations in order of height, so the top one is the ridge and half of the plane under it, and the second has the rest of that plane and half of the next. The middle has that one's other half, so a dopant there can lie as near a face as one in the second layer. Depths count from halfway up the ridge.", "r²SCAN+rVV10": -0.468, "r²SCAN": -0.429, "PBEsol": -0.397, "LDA": -0.449, "one-shot HSE06": -0.384}, {"member": "Hf0.5Zr0.5O2", "note": "Its record lists doubts. With the dopants in the second layer, the O vacancy has ended at or partly at the top face, so the values there include its own segregation. With the dopants in the middle, the bonds of a face's layer change by 0.45 Å, though the film passes our mark, so the values that count from it include that rearrangement. Both faces are grooved, as each outer plane has only half of its cations, in ridges. The layers here are equal groups of cations in order of height, so the top one is the ridge and half of the plane under it, and the second has the rest of that plane and half of the next. The middle has that one's other half, so a dopant there can lie as near a face as one in the second layer. Depths count from halfway up the ridge.", "r²SCAN+rVV10": -0.497, "r²SCAN": -0.456, "PBEsol": -0.435, "LDA": -0.486, "one-shot HSE06": -0.416}], "agreement": {"margin": 0.03, "all methods": {"on_each_member's_sign": {"agree": 3, "disagree": 0}, "on_each_pair's_order": {"agree": 2, "disagree": 0, "too_close_to_tell": 1}}, "r²SCAN against r²SCAN+rVV10": {"on_each_member's_sign": {"agree": 3, "disagree": 0}, "on_each_pair's_order": {"agree": 2, "disagree": 0, "too_close_to_tell": 1}, "mean_difference": 0.039, "mean_absolute_difference_as_percent_of_the_mean_size": 7.7, "mean_absolute_difference_in_changes_between_members_as_percent_of_their_mean_size": 4.6}, "PBEsol against r²SCAN+rVV10": {"on_each_member's_sign": {"agree": 3, "disagree": 0}, "on_each_pair's_order": {"agree": 2, "disagree": 0, "too_close_to_tell": 1}, "mean_difference": 0.0607, "mean_absolute_difference_as_percent_of_the_mean_size": 12.0, "mean_absolute_difference_in_changes_between_members_as_percent_of_their_mean_size": 25.3}, "LDA against r²SCAN+rVV10": {"on_each_member's_sign": {"agree": 3, "disagree": 0}, "on_each_pair's_order": {"agree": 2, "disagree": 0, "too_close_to_tell": 1}, "mean_difference": 0.00733, "mean_absolute_difference_as_percent_of_the_mean_size": 2.5, "mean_absolute_difference_in_changes_between_members_as_percent_of_their_mean_size": 31.0}, "one-shot HSE06 against r²SCAN+rVV10": {"on_each_member's_sign": {"agree": 3, "disagree": 0}, "on_each_pair's_order": {"agree": 2, "disagree": 0, "too_close_to_tell": 1}, "mean_difference": 0.0787, "mean_absolute_difference_as_percent_of_the_mean_size": 15.5, "mean_absolute_difference_in_changes_between_members_as_percent_of_their_mean_size": 14.9}}}, {"quantity": "the solution energy in the middle, against free NH3 and H2O at 0 K, in eV for each atom of the first-named dopant", "methods_and_checks": ["Single points, in VASP unless another code is named, on r²SCAN+rVV10 structures that the learned potential PET-MAD searched, at 0 K with static nuclei. One-shot HSE06 is HSE06's energy and levels on r²SCAN+rVV10's orbitals, without self-consistency. Each member is in the lowest form that was found to keep its phase and its dopants' depth, and their sites in those needn't be alike. r²SCAN+rVV10's segregation energies, against 4 estimated from annealed surfaces (Y in ZrO2 and Al2O3, Ca in MgO and Mg in Al2O3): 143% off on average (our mark is 50%), and 3 are too large in size; 4 of 4 have the right sign. This missed our marks. Their trends across dopants, and the solution energies, are unchecked. A search with twice the effort, from another seed, found a lower form, by over 0.05 eV a cell, in 3 of 35 of the dopants' depths that keep their phase. The largest gain was 1.05 eV a cell, or 70% of their mean solution energy."], "members": [{"member": "HfO2", "note": "Its record lists doubts. With the dopants in the second layer, the O vacancy has ended at or partly at the top face, so the values there include its own segregation. With the dopants in the middle, the bonds of a face's layer change by 0.45 Å, though the film passes our mark, so the values that count from it include that rearrangement. Both faces are grooved, as each outer plane has only half of its cations, in ridges. The layers here are equal groups of cations in order of height, so the top one is the ridge and half of the plane under it, and the second has the rest of that plane and half of the next. The middle has that one's other half, so a dopant there can lie as near a face as one in the second layer. Depths count from halfway up the ridge.", "r²SCAN+rVV10": 3.29, "r²SCAN": 3.22, "PBEsol": 2.924, "LDA": 3.143, "one-shot HSE06": 2.936}, {"member": "ZrO2", "note": "Its record lists doubts. With the dopants in the second layer, the O vacancy has ended at or partly at the top face, so the values there include its own segregation. With the dopants in the middle, the bonds of a face's layer change by 0.33 Å, though the film passes our mark, so the values that count from it include that rearrangement. Both faces are grooved, as each outer plane has only half of its cations, in ridges. The layers here are equal groups of cations in order of height, so the top one is the ridge and half of the plane under it, and the second has the rest of that plane and half of the next. The middle has that one's other half, so a dopant there can lie as near a face as one in the second layer. Depths count from halfway up the ridge.", "r²SCAN+rVV10": 3.147, "r²SCAN": 3.056, "PBEsol": 2.737, "LDA": 2.981, "one-shot HSE06": 2.788}, {"member": "Hf0.5Zr0.5O2", "note": "Its record lists doubts. With the dopants in the second layer, the O vacancy has ended at or partly at the top face, so the values there include its own segregation. With the dopants in the middle, the bonds of a face's layer change by 0.45 Å, though the film passes our mark, so the values that count from it include that rearrangement. Both faces are grooved, as each outer plane has only half of its cations, in ridges. The layers here are equal groups of cations in order of height, so the top one is the ridge and half of the plane under it, and the second has the rest of that plane and half of the next. The middle has that one's other half, so a dopant there can lie as near a face as one in the second layer. Depths count from halfway up the ridge.", "r²SCAN+rVV10": 3.182, "r²SCAN": 3.115, "PBEsol": 2.834, "LDA": 3.057, "one-shot HSE06": 2.856}], "agreement": {"margin": 0.03, "all methods": {"on_each_member's_sign": {"agree": 3, "disagree": 0}, "on_each_pair's_order": {"agree": 3, "disagree": 0}}, "r²SCAN against r²SCAN+rVV10": {"on_each_member's_sign": {"agree": 3, "disagree": 0}, "on_each_pair's_order": {"agree": 3, "disagree": 0}, "mean_difference": -0.076, "mean_absolute_difference_as_percent_of_the_mean_size": 2.4, "mean_absolute_difference_in_changes_between_members_as_percent_of_their_mean_size": 16.8}, "PBEsol against r²SCAN+rVV10": {"on_each_member's_sign": {"agree": 3, "disagree": 0}, "on_each_pair's_order": {"agree": 3, "disagree": 0}, "mean_difference": -0.375, "mean_absolute_difference_as_percent_of_the_mean_size": 11.7, "mean_absolute_difference_in_changes_between_members_as_percent_of_their_mean_size": 43.4}, "LDA against r²SCAN+rVV10": {"on_each_member's_sign": {"agree": 3, "disagree": 0}, "on_each_pair's_order": {"agree": 3, "disagree": 0}, "mean_difference": -0.146, "mean_absolute_difference_as_percent_of_the_mean_size": 4.6, "mean_absolute_difference_in_changes_between_members_as_percent_of_their_mean_size": 28.7}, "one-shot HSE06 against r²SCAN+rVV10": {"on_each_member's_sign": {"agree": 3, "disagree": 0}, "on_each_pair's_order": {"agree": 3, "disagree": 0}, "mean_difference": -0.346, "mean_absolute_difference_as_percent_of_the_mean_size": 10.8, "mean_absolute_difference_in_changes_between_members_as_percent_of_their_mean_size": 23.1}}}, {"quantity": "the solution energy in the top layer, against free NH3 and H2O at 0 K, in eV for each atom of the first-named dopant", "methods_and_checks": ["Single points, in VASP unless another code is named, on r²SCAN+rVV10 structures that the learned potential PET-MAD searched, at 0 K with static nuclei. One-shot HSE06 is HSE06's energy and levels on r²SCAN+rVV10's orbitals, without self-consistency. Each member is in the lowest form that was found to keep its phase and its dopants' depth, and their sites in those needn't be alike. r²SCAN+rVV10's segregation energies, against 4 estimated from annealed surfaces (Y in ZrO2 and Al2O3, Ca in MgO and Mg in Al2O3): 143% off on average (our mark is 50%), and 3 are too large in size; 4 of 4 have the right sign. This missed our marks. Their trends across dopants, and the solution energies, are unchecked. A search with twice the effort, from another seed, found a lower form, by over 0.05 eV a cell, in 3 of 35 of the dopants' depths that keep their phase. The largest gain was 1.05 eV a cell, or 70% of their mean solution energy."], "members": [{"member": "HfO2", "note": "Its record lists doubts. With the dopants in the second layer, the O vacancy has ended at or partly at the top face, so the values there include its own segregation. With the dopants in the middle, the bonds of a face's layer change by 0.45 Å, though the film passes our mark, so the values that count from it include that rearrangement. Both faces are grooved, as each outer plane has only half of its cations, in ridges. The layers here are equal groups of cations in order of height, so the top one is the ridge and half of the plane under it, and the second has the rest of that plane and half of the next. The middle has that one's other half, so a dopant there can lie as near a face as one in the second layer. Depths count from halfway up the ridge.", "r²SCAN+rVV10": 2.164, "r²SCAN": 2.122, "PBEsol": 1.854, "LDA": 2.028, "one-shot HSE06": 1.851}, {"member": "ZrO2", "note": "Its record lists doubts. With the dopants in the second layer, the O vacancy has ended at or partly at the top face, so the values there include its own segregation. With the dopants in the middle, the bonds of a face's layer change by 0.33 Å, though the film passes our mark, so the values that count from it include that rearrangement. Both faces are grooved, as each outer plane has only half of its cations, in ridges. The layers here are equal groups of cations in order of height, so the top one is the ridge and half of the plane under it, and the second has the rest of that plane and half of the next. The middle has that one's other half, so a dopant there can lie as near a face as one in the second layer. Depths count from halfway up the ridge.", "r²SCAN+rVV10": 2.145, "r²SCAN": 2.104, "PBEsol": 1.851, "LDA": 2.039, "one-shot HSE06": 1.857}, {"member": "Hf0.5Zr0.5O2", "note": "Its record lists doubts. With the dopants in the second layer, the O vacancy has ended at or partly at the top face, so the values there include its own segregation. With the dopants in the middle, the bonds of a face's layer change by 0.45 Å, though the film passes our mark, so the values that count from it include that rearrangement. Both faces are grooved, as each outer plane has only half of its cations, in ridges. The layers here are equal groups of cations in order of height, so the top one is the ridge and half of the plane under it, and the second has the rest of that plane and half of the next. The middle has that one's other half, so a dopant there can lie as near a face as one in the second layer. Depths count from halfway up the ridge.", "r²SCAN+rVV10": 2.153, "r²SCAN": 2.11, "PBEsol": 1.852, "LDA": 2.035, "one-shot HSE06": 1.851}], "agreement": {"margin": 0.03, "all methods": {"on_each_member's_sign": {"agree": 3, "disagree": 0}, "on_each_pair's_order": {"agree": 0, "disagree": 0, "too_close_to_tell": 3}}, "r²SCAN against r²SCAN+rVV10": {"on_each_member's_sign": {"agree": 3, "disagree": 0}, "on_each_pair's_order": {"agree": 0, "disagree": 0, "too_close_to_tell": 3}, "mean_difference": -0.042, "mean_absolute_difference_as_percent_of_the_mean_size": 1.9, "mean_absolute_difference_in_changes_between_members_as_percent_of_their_mean_size": null}, "PBEsol against r²SCAN+rVV10": {"on_each_member's_sign": {"agree": 3, "disagree": 0}, "on_each_pair's_order": {"agree": 0, "disagree": 0, "too_close_to_tell": 3}, "mean_difference": -0.302, "mean_absolute_difference_as_percent_of_the_mean_size": 14.0, "mean_absolute_difference_in_changes_between_members_as_percent_of_their_mean_size": null}, "LDA against r²SCAN+rVV10": {"on_each_member's_sign": {"agree": 3, "disagree": 0}, "on_each_pair's_order": {"agree": 0, "disagree": 0, "too_close_to_tell": 3}, "mean_difference": -0.12, "mean_absolute_difference_as_percent_of_the_mean_size": 5.6, "mean_absolute_difference_in_changes_between_members_as_percent_of_their_mean_size": null}, "one-shot HSE06 against r²SCAN+rVV10": {"on_each_member's_sign": {"agree": 3, "disagree": 0}, "on_each_pair's_order": {"agree": 0, "disagree": 0, "too_close_to_tell": 3}, "mean_difference": -0.301, "mean_absolute_difference_as_percent_of_the_mean_size": 14.0, "mean_absolute_difference_in_changes_between_members_as_percent_of_their_mean_size": null}}}, {"quantity": "the change in the top's vacuum level over the bottom's, with the dopants in the top layer, in eV", "methods_and_checks": ["Single points, in VASP unless another code is named, on r²SCAN+rVV10 structures that the learned potential PET-MAD searched, at 0 K with static nuclei. One-shot HSE06 is HSE06's energy and levels on r²SCAN+rVV10's orbitals, without self-consistency. Each member is in the lowest form that was found to keep its phase and its dopants' depth, and their sites in those needn't be alike. It hasn't been checked against measurements. A search with twice the effort, from another seed, found a lower form, by over 0.05 eV a cell, in 3 of 35 of the dopants' depths that keep their phase. The largest gain was 1.05 eV a cell, or 70% of their mean solution energy. A doped film often has several nearly tied forms, and which is lowest can change the vacuum's step by 1 eV, or as much as its whole size."], "members": [{"member": "HfO2", "note": "Its record lists doubts. With the dopants in the second layer, the O vacancy has ended at or partly at the top face, so the values there include its own segregation. With the dopants in the middle, the bonds of a face's layer change by 0.45 Å, though the film passes our mark, so the values that count from it include that rearrangement. Both faces are grooved, as each outer plane has only half of its cations, in ridges. The layers here are equal groups of cations in order of height, so the top one is the ridge and half of the plane under it, and the second has the rest of that plane and half of the next. The middle has that one's other half, so a dopant there can lie as near a face as one in the second layer. Depths count from halfway up the ridge.", "r²SCAN+rVV10": -1.05, "r²SCAN": -1.06, "PBEsol": -0.97, "LDA": -0.96}, {"member": "ZrO2", "note": "Its record lists doubts. With the dopants in the second layer, the O vacancy has ended at or partly at the top face, so the values there include its own segregation. With the dopants in the middle, the bonds of a face's layer change by 0.33 Å, though the film passes our mark, so the values that count from it include that rearrangement. Both faces are grooved, as each outer plane has only half of its cations, in ridges. The layers here are equal groups of cations in order of height, so the top one is the ridge and half of the plane under it, and the second has the rest of that plane and half of the next. The middle has that one's other half, so a dopant there can lie as near a face as one in the second layer. Depths count from halfway up the ridge.", "r²SCAN+rVV10": -1.03, "r²SCAN": -1.04, "PBEsol": -0.95, "LDA": -0.95}, {"member": "Hf0.5Zr0.5O2", "note": "Its record lists doubts. With the dopants in the second layer, the O vacancy has ended at or partly at the top face, so the values there include its own segregation. With the dopants in the middle, the bonds of a face's layer change by 0.45 Å, though the film passes our mark, so the values that count from it include that rearrangement. Both faces are grooved, as each outer plane has only half of its cations, in ridges. The layers here are equal groups of cations in order of height, so the top one is the ridge and half of the plane under it, and the second has the rest of that plane and half of the next. The middle has that one's other half, so a dopant there can lie as near a face as one in the second layer. Depths count from halfway up the ridge.", "r²SCAN+rVV10": -1.05, "r²SCAN": -1.06, "PBEsol": -0.97, "LDA": -0.97}], "agreement": {"margin": 0.05, "all methods": {"on_each_member's_sign": {"agree": 3, "disagree": 0}, "on_each_pair's_order": {"agree": 0, "disagree": 0, "too_close_to_tell": 3}}, "r²SCAN against r²SCAN+rVV10": {"on_each_member's_sign": {"agree": 3, "disagree": 0}, "on_each_pair's_order": {"agree": 0, "disagree": 0, "too_close_to_tell": 3}, "mean_difference": -0.01, "mean_absolute_difference_as_percent_of_the_mean_size": 1.0, "mean_absolute_difference_in_changes_between_members_as_percent_of_their_mean_size": null}, "PBEsol against r²SCAN+rVV10": {"on_each_member's_sign": {"agree": 3, "disagree": 0}, "on_each_pair's_order": {"agree": 0, "disagree": 0, "too_close_to_tell": 3}, "mean_difference": 0.08, "mean_absolute_difference_as_percent_of_the_mean_size": 7.7, "mean_absolute_difference_in_changes_between_members_as_percent_of_their_mean_size": null}, "LDA against r²SCAN+rVV10": {"on_each_member's_sign": {"agree": 3, "disagree": 0}, "on_each_pair's_order": {"agree": 0, "disagree": 0, "too_close_to_tell": 3}, "mean_difference": 0.0833, "mean_absolute_difference_as_percent_of_the_mean_size": 8.0, "mean_absolute_difference_in_changes_between_members_as_percent_of_their_mean_size": null}}}]}